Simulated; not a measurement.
{"material": "amorphous Si₇₆P₂₄ oxide", "family": "silicate glasses and oxynitrides", "design": {"base": "Si", "second": "P", "second_percent": 24, "third": null, "third_percent": 0, "fourth": null, "fourth_percent": 0, "nitrogen": 0}, "nominal_atomic_percent": {"O": 67.95, "P": 7.69, "Si": 24.36}, "method": "One cell of this glass, which learned potentials quenched from the melt and DFT then relaxed. One cell's values scatter about the glass's. Springs kept the hot anions from pairing. So fast a quench leaves more disorder than a real glass has, and the composition may really crystallise or unmix. VASP then calculated the cells in r²SCAN+rVV10 at one k-point, without spin. A cell counts as relaxed if no force is over 0.15 eV/Å. A learned potential proposes how the ions follow a strain or a field, and directions in which it slides are pinned. That can leave one cell's modulus a fifth too high. The moduli are Voigt's averages, an upper bound. Neighbours are counted within 1.32 times the cation's usual distance to its three nearest anions, and their means are over the cations. The mean bond length averages each kind of bond's median. The formation energy is from the elements' crystals and molecules, whose runs had their own cutoff and k-meshes, with no correction. The electrons' responses are plain r²SCAN's. The spectrum is of independent electrons on a finer mesh, with the empty bands raised by HSE06's shift. Tauc's line is fitted where α is 30,000 to 200,000 per cm, and no gap is given where it ends well below the cells' lowest transitions. The index is at 633 nm, from ε∞ in a finite field, with that spectrum's dispersion.", "check_against_measurements": {"summary": "Against measurements on dense films and bulk glasses of oxides and oxynitrides, this method's mean error, and its root-mean-square error in a change, were: density 1% low and 5% (45 cases); Young's modulus 18% low and 21% (29 cases); index 1% high and 3% (34 cases); dielectric constant κ 3% low and 37% (76 cases); Tauc gap 13% low and 23% (31 cases, and 1 with no value). Over amorphous materials of all sorts, they were 1% high and 2% for 50 bond lengths, and 1% high and 13% for 53 coordination numbers. No formation energy or thermal conductivity was compared.", "properties": {"density": {"bar": "met", "least_change_taken_as_resolved": "12%"}, "Young's modulus": {"bar": "missed, with an error in a change of 21% (23% among films), against a bar of 11% and 64% for predicting no change", "least_change_taken_as_resolved": "26%"}, "refractive index": {"bar": "missed, with an error in a change of 4.1% among films, against a bar of 3.5% and 19% for predicting no change", "least_change_taken_as_resolved": "7%"}, "dielectric constant κ": {"bar": "missed, with an error in a change of 37% (45% among films), against a bar of 15% and 90% for predicting no change", "least_change_taken_as_resolved": "57%"}, "Tauc gap": {"bar": "missed, with an error in a change of 23%, against a bar of 9% and 39% for predicting no change", "least_change_taken_as_resolved": "26%"}, "mean bond length": {"bar": "missed, with an error in a change of 2.7% among films, against a bar of 2% and 22% for predicting no change", "least_change_taken_as_resolved": "4%"}, "mean coordination number": {"bar": "missed, with an error in a change of 13% (15% among films), against a bar of 10% and 69% for predicting no change", "least_change_taken_as_resolved": "17%"}}}, "atoms_in_the_cell": {"O": 70, "P": 8, "Si": 25}, "density_g_per_cm3": 2.352, "youngs_modulus_gpa": 64.884, "mean_coordination": 4.03, "mean_bond_length_angstrom": 1.598, "formation_energy_ev_per_atom": -2.786, "bulk_modulus_gpa": 35.562, "shear_modulus_gpa": 27.128, "failures": [], "structure_from_the_learned_potential": {"cubic_cell_side_angstrom": 11.392, "positions_angstrom": {"O": [[6.516, 10.421, 8.074], [8.433, 0.396, 9.442], [7.626, 8.522, 3.66], [0.952, 9.108, 4.875], [5.631, 3.363, 7.297], [11.191, 7.069, 0.812], [1.371, 0.384, 1.375], [0.112, 0.233, 4.551], [9.982, 2.035, 3.743], [8.949, 11.276, 4.507], [3.679, 2.641, 10.149], [5.186, 8.132, 4.353], [8.975, 9.582, 8.086], [0.411, 0.239, 9.564], [4.362, 5.035, 8.949], [8.669, 6.196, 7.229], [11.082, 10.154, 0.148], [7.737, 2.678, 8.271], [10.187, 8.633, 3.38], [11.065, 5.533, 5.896], [6.266, 5.912, 3.682], [11.155, 10.402, 6.852], [1.97, 2.907, 0.684], [4.201, 3.605, 4.116], [3.734, 6.177, 3.986], [10.835, 4.413, 3.522], [6.515, 10.368, 5.006], [10.415, 11.332, 2.376], [2.071, 9.833, 10.563], [3.266, 2.054, 6.192], [5.452, 0.97, 9.121], [6.802, 1.33, 6.396], [5.8, 2.454, 2.42], [7.774, 3.623, 5.897], [0.682, 6.813, 3.708], [11.338, 9.077, 9.104], [8.855, 7.452, 10.817], [3.142, 0.433, 8.247], [7.656, 3.391, 1.253], [10.24, 3.049, 1.493], [10.254, 2.004, 8.385], [9.174, 6.693, 4.708], [4.082, 6.519, 10.938], [8.784, 6.817, 2.019], [3.749, 4.985, 6.357], [1.113, 1.52, 7.316], [9.388, 5.109, 0.141], [10.523, 7.897, 6.803], [6.021, 5.951, 7.181], [7.08, 8.124, 6.287], [1.798, 4.61, 4.638], [0.996, 9.363, 2.351], [2.35, 4.9, 10.38], [4.729, 11.11, 6.628], [6.434, 7.541, 11.37], [4.787, 7.232, 2.043], [3.991, 0.221, 11.182], [5.135, 1.054, 4.382], [7.554, 9.499, 10.298], [0.855, 2.47, 2.897], [4.279, 9.055, 0.317], [9.036, 2.668, 10.572], [1.049, 2.783, 9.636], [2.184, 11.143, 6.006], [2.658, 6.945, 8.866], [7.136, 7.44, 8.957], [4.38, 9.859, 9.227], [5.346, 4.418, 0.824], [3.309, 1.637, 2.62], [5.949, 2.081, 11.389]], "P": [[7.047, 2.808, 6.859], [10.83, 3.024, 2.899], [6.104, 3.203, 1.099], [3.301, 5.947, 9.702], [5.106, 6.785, 3.518], [2.569, 1.001, 6.936], [7.51, 7.963, 10.36], [10.124, 0.398, 3.844]], "Si": [[4.57, 2.203, 3.456], [7.848, 10.393, 8.905], [0.285, 10.585, 1.569], [1.944, 1.801, 1.834], [0.381, 1.613, 8.749], [3.649, 10.1, 10.64], [2.273, 3.29, 10.54], [10.501, 9.21, 7.728], [4.855, 7.576, 0.475], [6.616, 8.791, 4.875], [5.812, 0.281, 5.597], [0.55, 10.138, 10.158], [9.043, 3.609, 0.459], [0.761, 10.525, 5.602], [8.854, 1.92, 9.16], [4.924, 11.058, 8.247], [0.428, 5.413, 4.472], [9.727, 6.637, 0.675], [4.738, 1.476, 10.453], [4.922, 4.823, 7.432], [8.917, 7.619, 3.404], [9.84, 6.572, 6.174], [3.392, 4.789, 4.807], [7.243, 6.941, 7.366], [0.382, 8.404, 3.516]]}}, "structure_relaxed_by_dft": {"cubic_cell_side_angstrom": 11.348, "positions_angstrom": {"O": [[6.495, 10.36, 8.055], [8.387, 0.408, 9.418], [7.584, 8.462, 3.631], [0.995, 8.988, 4.809], [5.588, 3.376, 7.32], [11.153, 7.196, 0.929], [1.365, 0.377, 1.372], [0.184, 0.168, 4.494], [9.957, 1.96, 3.81], [8.997, 11.128, 4.591], [3.636, 2.662, 10.059], [5.164, 8.098, 4.382], [8.972, 9.557, 8.061], [0.441, 0.238, 9.492], [4.332, 5.082, 8.948], [8.618, 6.121, 7.231], [11.003, 10.15, 0.124], [7.706, 2.698, 8.237], [10.143, 8.567, 3.379], [11.017, 5.451, 5.894], [6.233, 5.883, 3.71], [11.165, 10.307, 6.793], [1.9, 2.898, 0.637], [4.234, 3.61, 4.116], [3.706, 6.16, 3.999], [10.746, 4.349, 3.527], [6.527, 10.343, 4.971], [10.351, 11.264, 2.382], [2.065, 9.8, 10.563], [3.279, 2.013, 6.118], [5.437, 0.98, 9.069], [6.75, 1.355, 6.383], [5.839, 2.506, 2.389], [7.688, 3.652, 5.87], [0.66, 6.714, 3.666], [11.322, 9.021, 9.066], [8.819, 7.372, 10.794], [3.146, 0.425, 8.185], [7.55, 3.622, 1.098], [10.075, 2.951, 1.555], [10.205, 1.966, 8.298], [9.125, 6.626, 4.706], [4.021, 6.561, 10.92], [8.744, 6.731, 2.02], [3.68, 4.953, 6.364], [1.127, 1.491, 7.233], [9.573, 5.082, 0.163], [10.473, 7.818, 6.79], [5.952, 5.969, 7.142], [7.101, 8.104, 6.274], [1.783, 4.531, 4.598], [0.995, 9.32, 2.314], [2.314, 4.923, 10.347], [4.732, 11.044, 6.583], [6.406, 7.512, 11.338], [4.783, 7.215, 2.074], [3.971, 0.268, 11.137], [5.144, 1.049, 4.316], [7.565, 9.448, 10.274], [0.819, 2.444, 2.862], [4.295, 9.071, 0.368], [9.037, 2.676, 10.52], [1.027, 2.808, 9.523], [2.224, 11.048, 5.96], [2.615, 6.972, 8.847], [7.115, 7.399, 8.942], [4.359, 9.826, 9.212], [5.14, 4.423, 0.858], [3.32, 1.705, 2.556], [5.906, 2.162, 11.311]], "P": [[6.99, 2.829, 6.843], [10.742, 2.959, 2.922], [6.025, 3.283, 1.062], [3.258, 5.98, 9.687], [5.079, 6.758, 3.546], [2.576, 0.966, 6.864], [7.493, 7.916, 10.34], [10.117, 0.328, 3.87]], "Si": [[4.591, 2.226, 3.414], [7.834, 10.35, 8.876], [0.267, 10.54, 1.554], [1.928, 1.807, 1.802], [0.383, 1.604, 8.662], [3.641, 10.086, 10.631], [2.23, 3.308, 10.461], [10.485, 9.147, 7.688], [4.834, 7.574, 0.512], [6.608, 8.763, 4.866], [5.803, 0.29, 5.555], [0.553, 10.099, 10.115], [9.025, 3.632, 0.442], [0.816, 10.4, 5.542], [8.822, 1.924, 9.11], [4.906, 11.01, 8.209], [0.411, 5.338, 4.461], [9.741, 6.633, 0.709], [4.709, 1.515, 10.383], [4.868, 4.834, 7.427], [8.876, 7.549, 3.4], [9.791, 6.491, 6.17], [3.368, 4.757, 4.8], [7.211, 6.908, 7.346], [0.384, 8.306, 3.437]]}}, "run_times": ["melt and quench on the learned potential PET-MAD-S 1.6, 4 runs (100 to 103 atoms): 3,250 to 6,116 s each on 4 vCPUs (AMD EPYC, Intel Xeon).", "r²SCAN+rVV10 relaxation in VASP, 6 runs (100 to 103 atoms): 242 to 366 s each on 16 vCPUs (AMD EPYC, Intel Xeon).", "r²SCAN response to a field in VASP, 4 runs (100 to 103 atoms): 932 to 1,949 s each on 16 vCPUs (AMD EPYC).", "r²SCAN response to a field in VASP (again, by damped steps, as the Born charges had missed their sum rule), 3 runs (100 to 103 atoms): 948 to 2,890 s each on 16 vCPUs (AMD EPYC, Intel Xeon).", "r²SCAN+rVV10 force constants in VASP, 4 runs (100 to 103 atoms): 463 to 660 s each on 16 vCPUs (AMD EPYC).", "r²SCAN+rVV10 elastic constants in VASP, 6 runs (100 to 103 atoms): 590 to 1,178 s each on 16 vCPUs (AMD EPYC, Intel Xeon).", "HSE06 levels in VASP, 4 runs (100 to 103 atoms): 118 to 162 s each on 16 vCPUs (AMD EPYC, Intel Xeon).", "r²SCAN optical spectrum in VASP, 4 runs (100 to 103 atoms): 437 to 870 s each on 16 vCPUs (AMD EPYC, Intel Xeon).", "melt and quench on the learned potential PET-MAD-S 1.6 (with VASP's single points, to correct its pressure), 2 runs (103 atoms): 4,843 to 6,406 s each on 4 vCPUs (AMD EPYC)."]}